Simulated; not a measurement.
{"formula": "Sc8CO3N3", "space_group": "R-3m", "property": "orbital make-up of the electronic states", "method": {"name": "r²SCAN, with Löwdin's projections of the states", "program": "our DFT code", "known_error": "In our tests on 61 crystals, our DFT code and VASP agreed within 0.05 eV on a centre and 1 point on a share nine times in ten, but another choice of orbitals often changes a share by 10 to 60% of itself, and typically moves a centre by 0.1 eV, or by 0.3 for an early metal's d and 0.7 for a metal's p."}, "notes": ["Our DFT code projects the states on free atoms' orbitals, made orthogonal by Löwdin's method, and our own script averages over energy, so counts and shares are approximate.", "A shell's centre is the mean energy of the middle 80% of its filled states, over all its element's atoms, and its marks are the means around their 10% and 90% points. Its count includes its share of the bonds, so a formally empty shell has one too.", "What a shell has below the lowest energy that is counted, as in the 2s bands of N, O and F, is left out, so its count can be short.", "Energies are from the Fermi level, and states are counted down to −12 eV. A shell may have gaps between its marks, so its centre is a mean and needn't be a level. Weight in a distant band can pull a mark far out, and the centre too.", "Densities of states are of both spins, and are converged to about 5%, except beside narrow peaks and in dips. Those at the Fermi level are averaged over about 0.1 eV, so beside a steep edge they take in its tail.", "The rest of the states lies in shells that aren't named, such as most elements' outer s, or in no orbital, as between the atoms. Most metals' empty p shells aren't projected on, so their neighbours' counts and shares take in part of that weight.", "The d shell of Sc is wide enough to take in part of the neighbours' states, so its weight in the filled states and at the Fermi level can be too high."], "values": {"filled_shells": {"Sc 3d": {"electrons_per_atom": 1.6, "centre_eV": -3.47, "lower_mark_eV": -6.8, "upper_mark_eV": -0.4}, "C 2p": {"electrons_per_atom": 3.4, "centre_eV": -2.9, "lower_mark_eV": -4.1, "upper_mark_eV": -2.3}, "O 2p": {"electrons_per_atom": 5.0, "centre_eV": -6.35, "lower_mark_eV": -7.0, "upper_mark_eV": -5.0}, "N 2p": {"electrons_per_atom": 4.2, "centre_eV": -4.3, "lower_mark_eV": -5.3, "upper_mark_eV": -3.5}}, "states_at_the_fermi_level_per_eV_per_atom": 0.31, "mean_states_per_eV_per_atom_in_ranges_from_the_fermi_level": {"−1.5 to 0 eV": 0.22, "−0.3 to 0 eV": 0.28, "0 to 0.3 eV": 0.39, "0 to 1.5 eV": 0.38}, "shares_at_the_fermi_level_percent": {"Sc 3d": 90, "O 2p": 3, "N 2p": 3, "the rest": 4}, "states_at_the_fermi_level_per_eV_per_atom_of_its_element": {"Sc 3d": 0.52, "C 2p": 0.012, "O 2p": 0.043, "N 2p": 0.042}}, "structure": {"cell": {"a": 6.368, "c": 15.657}, "sites": [["Sc", "6c", 0, 0, 0.2446], ["Sc", "18h", 0.1614, 0.8386, 0.0828], ["C", "3a", 0, 0, 0], ["O", "9e", 0.5, 0, 0], ["N", "9d", 0.5, 0, 0.5]], "relaxed_in": "r²SCAN", "starting_structure": "a calculated one from the Alexandria database"}, "ground_state": {"method": "r²SCAN", "program": "our DFT code", "energy_above_hull_meV_per_atom": 15, "magnetic_order": "none"}, "notes_on_the_results": {"notes": ["Within 1.5 eV of the Fermi level the density of states, per eV and atom and averaged over about 0.1 eV, is highest (0.53) at +1.45 eV. Within 1.5 eV of the Fermi level it is lowest (0.040) at the lower end of that range."]}, "run_times": {"this_property": ["Our DFT code, r²SCAN single point with density of states (15 atoms, 7×7×7 k-mesh, 13×13×13 k-mesh for the density of states): 26 s on 16 vCPUs (AMD EPYC)."]}}